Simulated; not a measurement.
{"material": "Ba₀.₅Pb₀.₅Hf₀.₅Ti₀.₅O₃/LaInO₃ on LaInO₃(001)", "family": "junctions of perovskite oxides", "design": {"substrate": "LaInO3", "face": "001", "first": "Ba0.5Pb0.5Hf0.5Ti0.5O3", "second": "LaInO3"}, "junction": "Ba₀.₅Pb₀.₅Hf₀.₅Ti₀.₅O₃/LaInO₃ on LaInO₃(001)", "structure": "perovskite", "substrate": "LaInO₃", "face": "(001)", "method": {"program": "dft", "version": "0.2.0 for most permittivities and relaxations of superlattices", "settings": "PAW at 520 eV. Each layer is relaxed in r²SCAN as a strained bulk crystal. Its band edges are those of a dielectric-dependent hybrid, which is PBE0 with its share of exact exchange set once to the inverse of the layer's electronic permittivity in r²SCAN. r²SCAN adds the shifts from a finer k-mesh and from spin–orbit coupling. The potentials at the atoms of an r²SCAN superlattice line up the two layers, whose middles are held while the interfaces relax, and the barriers are the mean of its two interfaces'."}, "check_against_measurements": {"summary": "The barrier for holes was compared with five measured junctions (Schafranek et al., 2011; Treske et al., 2015; Baniecki et al., 2017; Kim et al., 2019; Hoffmann et al., 2026), which are too few for a verdict. Two of the five are photoemission values that their authors think 0.3 and 0.4 eV too small, and two more junctions were left out since laboratories disagree. Its mean error was 0.58 eV in a value, more than the measured values' mean size of 0.34 eV, and 0.43 eV in a change between two junctions, which beats predicting no change (0.73 eV) only through one of the five. Two barriers calculated as 1.1 eV were measured as 0.16 and 0.30 eV, and one calculated as −0.54 eV as 0.15 eV. HSE06, which hadn't been chosen beforehand, did better on the same five, with 0.37 eV in a value and 0.16 eV in a change. The barrier for electrons did worse than predicting no change, with a mean error of 1.2 eV on six junctions, whose values were derived from valence offsets and gaps, or from tunnelling fits that their authors call underestimates (Kim et al., 2017 and 2019; Cho et al., 2021). Alloys and the gaps are unchecked.", "properties": {"barrier for holes": {"bar": "missed, with too few cases, an error in a change of 0.43 eV, against a bar of 0.35 and 0.73 for predicting no change, and an error in a value of 0.58 eV, against a bar of 0.17", "least_change_taken_as_resolved": "0.75 eV"}}, "failed": {"barrier for electrons": "an error in a change of 0.83 eV, against a bar of 0.13 and 0.27 for predicting no change"}}, "warnings": "An alloy is one small ordered cell, the interfaces are undoped, and the atoms don't vibrate. Whether a layer could be grown, or would relax its strain, separate or take another structure, is untested. Each bulk layer keeps a centre of inversion, so a ferroelectric is calculated unpolarised. The superlattice's free planes can polarise. In five junctions with a titanate, barring their moves in the plane changed the r²SCAN line-up by up to 0.05 eV. Relaxed in the DFT code's r²SCAN, eleven alloys' lattice constants lay from 0.1% below to 0.8% above the interpolated ones, so an alloy's strains can be out by that much. Two B cations in equal amounts are in rock-salt order, whose gap may be far from a random alloy's. The layers share an AO plane at one interface and a BO₂ plane at the other, and the barriers are the mean of the two. Those planes leave no charge even where the cations' valences differ, so any electron gas is left out.", "definitions": "The barrier for electrons is the second layer's conduction edge less the first's, and that for holes is the first's valence edge less the second's. Of the four methods, the last is the result, and the only one that the check against measurements speaks of. The substrate only sets the lattice in the plane. Strain is positive under tension, against a lattice that in an alloy is interpolated linearly between calculated ones.", "barriers_from_the_first_layer_into_the_second_eV": {"r²SCAN": {"electrons": 0.957, "holes": -0.13}, "HSE06": {"electrons": 0.709, "holes": 0.051}, "dielectric-dependent hybrid": {"electrons": 0.863, "holes": 0.271}, "that hybrid with spin–orbit coupling": {"electrons": 0.904, "holes": 0.272}}, "calculated_alignment": "straddling (type I)", "layers": [{"material": "Ba₀.₅Pb₀.₅Hf₀.₅Ti₀.₅O₃", "is_an_ordered_model_of_an_alloy": true, "strains_along_the_cell_vectors_in_the_plane_percent": [1.83, 1.83], "principal_strains_in_the_plane_percent": [1.83, 1.83], "strain_along_the_growth_percent": -0.88, "mean_bonds_A": {"Hf–O": 2.099, "Ti–O": 1.994}, "mean_B_O_B_angles_degrees": {"in the plane": 179.1, "across the plane": 176.5}, "electronic_permittivity_r2scan": 5.72, "share_of_exact_exchange": 0.175, "orbitals_of_the_edges_r2scan": {"valence": {"O 2p": 0.793, "Pb 6s": 0.198, "Pb 6p": 0.007}, "conduction": {"O 2p": 0.005, "Hf 5d": 0.184, "Ti 3d": 0.771, "Pb 6p": 0.036}}, "gap_eV": {"r²SCAN": 2.657, "HSE06": 3.539, "dielectric-dependent hybrid": 3.645, "that hybrid with spin–orbit coupling": 3.604}, "structure_before_relaxing_A": {"symbols": ["O", "O", "O", "O", "O", "O", "O", "O", "O", "O", "O", "O", "Hf", "Ti", "Ti", "Hf", "Ba", "Pb", "Ba", "Pb"], "cell": [[5.839, 0.0, 0.0], [0.0, 5.839, 0.0], [0.0, 0.0, 8.020201]], "positions": [[1.313775, 1.605725, -0.200532], [4.233275, 1.313775, 0.200532], [1.605725, 4.525225, -0.200532], [4.525225, 4.233275, 0.200532], [0.29191, 0.0, 2.00505], [2.62759, 2.9195, 2.00505], [1.313775, 1.605725, 4.210633], [4.233275, 1.313775, 3.809568], [1.605725, 4.525225, 4.210633], [4.525225, 4.233275, 3.809568], [-0.29191, 0.0, 6.015151], [3.21141, 2.9195, 6.015151], [0.0, 0.0, 0.0], [2.9195, 2.9195, 0.0], [0.0, 0.0, 4.010101], [2.9195, 2.9195, 4.010101], [2.9195, 0.0, 2.00505], [0.0, 2.9195, 2.00505], [2.9195, 0.0, 6.015151], [0.0, 2.9195, 6.015151]]}, "structure_after_relaxing_A": {"symbols": ["O", "O", "O", "O", "O", "O", "O", "O", "O", "O", "O", "O", "Hf", "Ti", "Ti", "Hf", "Ba", "Pb", "Ba", "Pb"], "cell": [[5.839, 0.0, 0.0], [0.0, 5.839, 0.0], [0.035135, 0.034834, 8.036318]], "positions": [[1.521905, 1.535514, 8.056909], [4.339815, 1.48925, 0.00307], [1.53432, 4.384583, 8.033248], [4.35223, 4.33832, -0.020591], [0.008125, 0.070197, 2.069167], [2.867304, 2.927982, 1.948974], [1.436581, 1.450021, 3.997565], [4.426311, 1.437683, 4.022525], [1.447824, 4.436151, 4.013794], [4.437554, 4.423812, 4.038753], [5.866009, -0.035364, 5.967151], [3.00683, 2.945852, 6.087344], [-0.0, -0.0, -0.0], [2.9195, 2.9195, -0.0], [0.017567, 0.017417, 4.018159], [2.937067, 2.936917, 4.018159], [2.947127, -0.009882, 2.009068], [0.158509, 2.779219, 2.008944], [2.927008, 0.044716, 6.027251], [-0.123375, 3.094615, 6.027374]]}}, {"material": "LaInO₃", "is_an_ordered_model_of_an_alloy": false, "strains_along_the_cell_vectors_in_the_plane_percent": [0.0, 0.0], "principal_strains_in_the_plane_percent": [-0.0, -0.0], "strain_along_the_growth_percent": -0.03, "mean_bonds_A": {"In–O": 2.169}, "mean_B_O_B_angles_degrees": {"in the plane": 145.2, "across the plane": 142.3}, "electronic_permittivity_r2scan": 4.48, "share_of_exact_exchange": 0.223, "orbitals_of_the_edges_r2scan": {"valence": {"O 2p": 0.937, "In 4d": 0.052, "La 4f": 0.008}, "conduction": {"O 2s": 0.246, "O 2p": 0.161, "In 5s": 0.34, "La 5s": 0.021, "La 6s": 0.221, "La 4f": 0.008}}, "gap_eV": {"r²SCAN": 3.483, "HSE06": 4.299, "dielectric-dependent hybrid": 4.78, "that hybrid with spin–orbit coupling": 4.78}, "structure_before_relaxing_A": {"symbols": ["O", "O", "O", "O", "O", "O", "O", "O", "O", "O", "O", "O", "In", "In", "In", "In", "La", "La", "La", "La"], "cell": [[5.839, 0.0, 0.0], [0.0, 5.839, 0.0], [0.0, 0.0, 8.257]], "positions": [[1.313775, 1.605725, -0.20644], [4.233275, 1.313775, 0.20644], [1.605725, 4.525225, -0.20644], [4.525225, 4.233275, 0.20644], [0.291929, 0.0, 2.06425], [2.627571, 2.9195, 2.06425], [1.313775, 1.605725, 4.33494], [4.233275, 1.313775, 3.92206], [1.605725, 4.525225, 4.33494], [4.525225, 4.233275, 3.92206], [-0.291929, 0.0, 6.19275], [3.211429, 2.9195, 6.19275], [0.0, 0.0, 0.0], [2.9195, 2.9195, 0.0], [0.0, 0.0, 4.1285], [2.9195, 2.9195, 4.1285], [2.9195, 0.0, 2.06425], [0.0, 2.9195, 2.06425], [2.9195, 0.0, 6.19275], [0.0, 2.9195, 6.19275]]}, "structure_after_relaxing_A": {"symbols": ["O", "O", "O", "O", "O", "O", "O", "O", "O", "O", "O", "O", "In", "In", "In", "In", "La", "La", "La", "La"], "cell": [[5.839, 0.0, 0.0], [0.0, 5.839, 0.0], [0.0, 0.0, 8.254455]], "positions": [[1.163292, 1.755191, 7.760958], [4.082792, 1.164309, 0.493497], [1.756208, 4.674691, 7.760958], [4.675708, 4.083809, 0.493497], [0.657483, 0.253598, 2.063614], [2.262017, 3.173098, 2.063614], [1.163292, 1.755191, 4.620725], [4.082792, 1.164309, 3.63373], [1.756208, 4.674691, 4.620725], [4.675708, 4.083809, 3.63373], [5.181517, -0.253598, 6.190842], [3.576983, 2.665902, 6.190842], [0.0, 0.0, 0.0], [2.9195, 2.9195, 0.0], [0.0, 0.0, 4.127228], [2.9195, 2.9195, 4.127228], [2.993059, -0.274889, 2.063614], [-0.073559, 2.644611, 2.063614], [2.845941, 0.274889, 6.190842], [0.073559, 3.194389, 6.190842]]}}], "superlattice": {"thicknesses_A": {"Ba₀.₅Pb₀.₅Hf₀.₅Ti₀.₅O₃": 22.1, "LaInO₃": 26.8}, "atoms_held": [1, 3, 6, 8, 11, 14, 17, 20, 23, 26, 29, 31, 34, 36, 39, 42, 45, 48, 51, 53, 56, 59, 63, 66, 70, 73, 76, 79, 82, 85, 89, 92, 95, 98, 102, 105, 108, 111, 115, 118], "structure_before_relaxing_A": {"symbols": ["O", "O", "O", "O", "O", "O", "O", "O", "O", "O", "O", "O", "O", "O", "O", "O", "O", "O", "O", "O", "O", "O", "O", "O", "O", "O", "O", "O", "O", "O", "O", "O", "O", "Hf", "Hf", "Hf", "Ti", "Ti", "Ti", "Ti", "Ti", "Hf", "Hf", "Hf", "Ba", "Ba", "Ba", "Pb", "Pb", "Pb", "Ba", "Ba", "Pb", "Pb", "Pb", "O", "O", "O", "O", "O", "O", "O", "O", "O", "O", "O", "O", "O", "O", "O", "O", "O", "O", "O", "O", "O", "O", "O", "O", "O", "O", "O", "O", "O", "O", "O", "O", "O", "O", "O", "O", "O", "O", "O", "In", "In", "In", "In", "In", "In", "In", "In", "In", "In", "In", "In", "In", "La", "La", "La", "La", "La", "La", "La", "La", "La", "La", "La", "La", "La"], "cell": [[5.839, 0.0, 0.0], [0.0, 5.839, 0.0], [0.096621, 0.095793, 48.926853]], "positions": [[1.48677, 1.50068, 0.020591], [1.521905, 1.535514, 8.056909], [1.55704, 1.570348, 16.093227], [4.37495, 1.524084, 8.039388], [4.410085, 1.558918, 16.075706], [1.595806, 4.445543, 48.923783], [1.53432, 4.384583, 8.033248], [1.569455, 4.419417, 16.069566], [4.387365, 4.373154, 8.015727], [4.4225, 4.407988, 16.052045], [0.008125, 0.070197, 2.069167], [0.04326, 0.105031, 10.105485], [0.078395, 0.139865, 18.141803], [2.867304, 2.927982, 1.948974], [2.902439, 2.962816, 9.985292], [2.937574, 2.99765, 18.02161], [1.436581, 1.450021, 3.997565], [1.471716, 1.484855, 12.033883], [1.506851, 1.519689, 20.070201], [4.426311, 1.437683, 4.022525], [4.461446, 1.472517, 12.058843], [4.496581, 1.507351, 20.095161], [1.447824, 4.436151, 4.013794], [1.482959, 4.470985, 12.050112], [1.518094, 4.505819, 20.08643], [4.437554, 4.423812, 4.038753], [4.472689, 4.458646, 12.075071], [4.507824, 4.49348, 20.111389], [0.027009, 5.803636, 5.967151], [0.062144, 5.83847, 14.003469], [3.00683, 2.945852, 6.087344], [3.041965, 2.980686, 14.123662], [3.0771, 3.01552, 22.15998], [0.0, 0.0, -0.0], [0.035135, 0.034834, 8.036318], [0.07027, 0.069668, 16.072636], [2.954635, 2.954334, 8.036318], [2.98977, 2.989168, 16.072636], [0.017567, 0.017417, 4.018159], [0.052702, 0.052251, 12.054477], [0.087837, 0.087085, 20.090795], [2.937067, 2.936917, 4.018159], [2.972202, 2.971751, 12.054477], [3.007337, 3.006585, 20.090795], [2.947127, 5.829118, 2.009068], [2.982262, 0.024952, 10.045386], [3.017397, 0.059786, 18.081704], [0.158509, 2.779219, 2.008944], [0.193644, 2.814053, 10.045262], [0.228779, 2.848887, 18.08158], [2.927008, 0.044716, 6.027251], [2.962143, 0.07955, 14.063569], [5.715625, 3.094615, 6.027374], [5.75076, 3.129449, 14.063692], [5.785895, 3.164283, 22.10001], [1.259913, 1.850984, 23.669991], [1.259913, 1.850985, 31.924446], [1.259913, 1.850985, 40.178901], [4.179413, 1.260103, 24.656985], [4.179413, 1.260103, 32.91144], [4.179413, 1.260103, 41.165895], [4.082792, 1.164309, 0.493497], [1.852829, 4.770484, 23.669991], [1.852829, 4.770484, 31.924446], [1.852829, 4.770484, 40.178901], [4.772329, 4.179602, 24.656985], [4.772329, 4.179602, 32.91144], [4.772329, 4.179602, 41.165895], [4.675708, 4.083809, 0.493497], [0.754104, 0.349392, 26.227102], [0.754104, 0.349392, 34.481557], [0.754104, 0.349392, 42.736012], [2.358638, 3.268892, 26.227102], [2.358638, 3.268892, 34.481557], [2.358638, 3.268892, 42.736012], [1.259913, 1.850984, 28.784213], [1.259913, 1.850984, 37.038668], [1.259913, 1.850985, 45.293123], [4.179413, 1.260103, 27.797218], [4.179413, 1.260103, 36.051673], [4.179413, 1.260103, 44.306128], [1.852829, 4.770484, 28.784213], [1.852829, 4.770484, 37.038668], [1.852829, 4.770484, 45.293123], [4.772329, 4.179602, 27.797218], [4.772329, 4.179602, 36.051673], [4.772329, 4.179602, 44.306128], [5.278138, 5.681196, 22.099875], [5.278138, 5.681196, 30.35433], [5.278138, 5.681196, 38.608785], [5.278138, 5.681196, 46.86324], [3.673604, 2.761696, 30.35433], [3.673604, 2.761695, 38.608785], [3.673604, 2.761695, 46.86324], [0.096621, 0.095794, 24.163488], [0.096621, 0.095794, 32.417943], [0.096621, 0.095794, 40.672398], [3.016121, 3.015294, 24.163488], [3.016121, 3.015294, 32.417943], [3.016121, 3.015294, 40.672398], [2.9195, 2.9195, -0.0], [0.096621, 0.095794, 28.290716], [0.096621, 0.095794, 36.545171], [0.096621, 0.095794, 44.799626], [3.016121, 3.015294, 28.290716], [3.016121, 3.015294, 36.545171], [3.016121, 3.015294, 44.799626], [3.08968, 5.659905, 26.227102], [3.08968, 5.659905, 34.481557], [3.08968, 5.659905, 42.736012], [5.862062, 2.740404, 26.227102], [5.862062, 2.740404, 34.481557], [5.862062, 2.740404, 42.736012], [2.942562, 0.370683, 22.099875], [2.942562, 0.370683, 30.35433], [2.942562, 0.370683, 38.608785], [2.942562, 0.370683, 46.86324], [0.17018, 3.290182, 30.35433], [0.17018, 3.290182, 38.608785], [0.17018, 3.290182, 46.86324]]}, "structure_after_relaxing_A": {"symbols": ["O", "O", "O", "O", "O", "O", "O", "O", "O", "O", "O", "O", "O", "O", "O", "O", "O", "O", "O", "O", "O", "O", "O", "O", "O", "O", "O", "O", "O", "O", "O", "O", "O", "Hf", "Hf", "Hf", "Ti", "Ti", "Ti", "Ti", "Ti", "Hf", "Hf", "Hf", "Ba", "Ba", "Ba", "Pb", "Pb", "Pb", "Ba", "Ba", "Pb", "Pb", "Pb", "O", "O", "O", "O", "O", "O", "O", "O", "O", "O", "O", "O", "O", "O", "O", "O", "O", "O", "O", "O", "O", "O", "O", "O", "O", "O", "O", "O", "O", "O", "O", "O", "O", "O", "O", "O", "O", "O", "O", "In", "In", "In", "In", "In", "In", "In", "In", "In", "In", "In", "In", "In", "La", "La", "La", "La", "La", "La", "La", "La", "La", "La", "La", "La", "La"], "cell": [[5.839, 0.0, 0.0], [0.0, 5.839, 0.0], [0.096621, 0.095793, 48.926853]], "positions": [[1.275211, 1.626731, -0.518726], [1.521905, 1.535514, 8.056909], [1.608263, 1.565225, 16.047628], [4.37495, 1.524084, 8.039388], [4.472483, 1.573582, 16.157878], [1.797096, 4.756565, 48.439769], [1.53432, 4.384583, 8.033248], [1.601081, 4.43398, 16.019517], [4.387365, 4.373154, 8.015727], [4.454176, 4.425748, 16.048926], [0.212452, -0.115609, 2.045633], [0.04326, 0.105031, 10.105485], [0.171224, 0.134182, 18.155628], [2.673001, 2.957689, 2.015368], [2.902439, 2.962816, 9.985292], [3.027444, 3.066564, 18.020361], [1.481679, 1.340937, 4.090423], [1.471716, 1.484855, 12.033883], [1.570134, 1.523943, 20.29805], [4.439275, 1.371064, 3.978286], [4.461446, 1.472517, 12.058843], [4.498347, 1.598364, 19.850662], [1.410923, 4.339411, 4.133199], [1.482959, 4.470985, 12.050112], [1.543694, 4.631267, 20.325924], [4.423301, 4.370817, 3.944801], [4.472689, 4.458646, 12.075071], [4.402099, 4.638519, 20.065407], [0.006387, 5.739658, 5.965638], [0.062144, 5.83847, 14.003469], [2.87233, 2.930741, 6.096901], [3.041965, 2.980686, 14.123662], [3.3544, 2.774459, 22.074613], [-0.006326, 0.065214, -0.060818], [0.035135, 0.034834, 8.036318], [0.02905, 0.049139, 16.08551], [2.954635, 2.954334, 8.036318], [2.823657, 3.005358, 16.06152], [0.075959, 0.143921, 4.025073], [0.052702, 0.052251, 12.054477], [-0.015867, 0.021161, 20.119362], [2.979211, 2.943729, 4.019011], [2.972202, 2.971751, 12.054477], [2.91682, 3.046913, 20.11486], [2.957718, 5.832932, 2.031836], [2.982262, 0.024952, 10.045386], [2.921043, 0.090083, 18.093114], [0.059292, 3.231533, 2.137441], [0.193644, 2.814053, 10.045262], [-0.298146, 2.784445, 18.022375], [2.992549, 0.042986, 6.049391], [2.962143, 0.07955, 14.063569], [6.036373, 3.211368, 6.028941], [5.75076, 3.129449, 14.063692], [5.885059, 2.793304, 22.104581], [1.229962, 1.821613, 23.821245], [1.259913, 1.850985, 31.924446], [1.267961, 1.855813, 40.172458], [4.17232, 1.21158, 24.529777], [4.179413, 1.260103, 32.91144], [4.196844, 1.27305, 41.164237], [4.153137, 1.135181, 0.051884], [1.998585, 4.87533, 23.767524], [1.852829, 4.770484, 31.924446], [1.859873, 4.772896, 40.17325], [4.755518, 4.155989, 24.608919], [4.772329, 4.179602, 32.91144], [4.78045, 4.188745, 41.158453], [4.798208, 4.104618, 0.158937], [0.734048, 0.301517, 26.231457], [0.754104, 0.349392, 34.481557], [0.780338, 0.359736, 42.707788], [2.352692, 3.251312, 26.23417], [2.358638, 3.268892, 34.481557], [2.372465, 3.27536, 42.71083], [1.266683, 1.826381, 28.782071], [1.259913, 1.850984, 37.038668], [1.282377, 1.856029, 45.263181], [4.186896, 1.258077, 27.751179], [4.179413, 1.260103, 36.051673], [4.19754, 1.247884, 44.310704], [1.843399, 4.746199, 28.800306], [1.852829, 4.770484, 37.038668], [1.882912, 4.780661, 45.260712], [4.77011, 4.161574, 27.770519], [4.772329, 4.179602, 36.051673], [4.804476, 4.186244, 44.288473], [5.489098, 6.157676, 22.005493], [5.270883, 5.673313, 30.350479], [5.278138, 5.681196, 38.608785], [5.409547, 5.727525, 46.846182], [3.678041, 2.750227, 30.351318], [3.673604, 2.761695, 38.608785], [3.669402, 2.83019, 46.776388], [0.13156, -0.004763, 24.156432], [0.096621, 0.095794, 32.417943], [0.106378, 0.100769, 40.658945], [2.97299, 2.989681, 24.182765], [3.016121, 3.015294, 32.417943], [3.026107, 3.020403, 40.658602], [2.998964, 2.966017, -0.077972], [0.088957, 0.073516, 28.285005], [0.096621, 0.095794, 36.545171], [0.142309, 0.095962, 44.758395], [3.02056, 3.00547, 28.287723], [3.016121, 3.015294, 36.545171], [3.028125, 3.02461, 44.752866], [3.086765, 5.64827, 26.183516], [3.08968, 5.659905, 34.481557], [3.113449, 5.665261, 42.721561], [5.85857, 2.692921, 26.192499], [5.862062, 2.740404, 34.481557], [5.878521, 2.745565, 42.717445], [2.995751, 0.262567, 22.103696], [2.934651, 0.362728, 30.347575], [2.942562, 0.370683, 38.608785], [3.00799, 0.385601, 46.81951], [0.175574, 3.280723, 30.341599], [0.17018, 3.290182, 38.608785], [0.188254, 3.276298, 46.852312]]}}, "run_times": ["r²SCAN relaxation of a strained layer in the DFT code, 4 runs (20 atoms): 38 to 179 s each on 16 vCPUs (AMD EPYC, Intel Xeon).", "r²SCAN bands and permittivity of a strained layer in the DFT code, 2 runs (20 atoms): 61 to 288 s each on 16 vCPUs (AMD EPYC, Intel Xeon).", "r²SCAN, HSE06, dielectric-dependent hybrid and spin–orbit levels of a strained layer in the DFT code, 2 runs (20 atoms): 256 to 475 s each on 16 vCPUs (AMD EPYC, Intel Xeon).", "r²SCAN relaxation of the superlattice (120 atoms): 547 s on 16 vCPUs (Intel Xeon)."]}